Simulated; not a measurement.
{"material": "amorphous Hf₅₁Sr₃₃La₁₆ oxide", "family": "amorphous high-κ oxides", "design": {"base": "Hf", "second": "Sr", "second_percent": 33, "third": "La", "third_percent": 16, "fourth": null, "fourth_percent": 0, "nitrogen": 0}, "nominal_atomic_percent": {"Hf": 19.69, "La": 6.18, "O": 61.39, "Sr": 12.74}, "method": "The learned potential PET-MAD-S 1.6 cooled 6 melts of about 99 atoms (starting temperature 4500 K) at 98 to 99 K/ps, with its pressure corrected to DFT's, to 45% of their starting temperature, and then to 300 K in a few ps. r²SCAN+rVV10 then relaxed each glass's atoms and volume at 0 K. Springs kept the hot anions from pairing. So fast a quench leaves more disorder than a real glass has, and the composition may really crystallise or unmix. VASP then calculated the cells in r²SCAN+rVV10 at one k-point, without spin. A cell counts as relaxed if no force is over 0.15 eV/Å. A learned potential proposes how the ions follow a strain or a field, and directions in which it slides are pinned. That can leave one cell's modulus a fifth too high. The moduli are Voigt's averages, an upper bound. Neighbours are counted within 1.32 times the cation's usual distance to its three nearest anions, and their means are over the cations. The mean bond length averages each kind of bond's median. The formation energy is from the elements' crystals and molecules, whose runs had their own cutoff and k-meshes, with no correction. The electrons' responses are plain r²SCAN's. The spectrum is of independent electrons on a finer mesh, with the empty bands raised by HSE06's shift. Tauc's line is fitted where α is 30,000 to 200,000 per cm, and no gap is given where it ends well below the cells' lowest transitions. The index is at 633 nm, from ε∞ in a finite field, with that spectrum's dispersion.", "check_against_measurements": {"summary": "Against measurements on dense films and bulk glasses of oxides and oxynitrides, this method's mean error, and its root-mean-square error in a change, were: density 1% low and 5% (45 cases); Young's modulus 18% low and 21% (29 cases); index 1% high and 3% (34 cases); dielectric constant κ 3% low and 37% (76 cases); Tauc gap 13% low and 23% (31 cases, and 1 with no value). Over amorphous materials of all sorts, they were 1% high and 2% for 50 bond lengths, and 1% high and 13% for 53 coordination numbers. No formation energy or thermal conductivity was compared.", "properties": {"density": {"bar": "met", "least_change_taken_as_resolved": "12%"}, "Young's modulus": {"bar": "missed, with an error in a change of 21% (23% among films), against a bar of 11% and 64% for predicting no change", "least_change_taken_as_resolved": "26%"}, "refractive index": {"bar": "missed, with an error in a change of 4.1% among films, against a bar of 3.5% and 19% for predicting no change", "least_change_taken_as_resolved": "7%"}, "dielectric constant κ": {"bar": "missed, with an error in a change of 37% (45% among films), against a bar of 15% and 90% for predicting no change", "least_change_taken_as_resolved": "57%"}, "Tauc gap": {"bar": "missed, with an error in a change of 23%, against a bar of 9% and 39% for predicting no change", "least_change_taken_as_resolved": "26%"}, "mean bond length": {"bar": "missed, with an error in a change of 2.7% among films, against a bar of 2% and 22% for predicting no change", "least_change_taken_as_resolved": "4%"}, "mean coordination number": {"bar": "missed, with an error in a change of 13% (15% among films), against a bar of 10% and 69% for predicting no change", "least_change_taken_as_resolved": "17%"}}}, "density_g_per_cm3": {"mean": 7.101, "standard_error": 0.054, "cells": 6}, "youngs_modulus_gpa": {"mean": 84.412, "standard_error": 4.127, "cells": 5}, "refractive_index": {"mean": 1.953, "standard_error": 0.008, "cells": 4}, "static_dielectric_constant": {"mean": 17.816, "standard_error": 0.409, "cells": 4}, "tauc_gap_ev": {"mean": 5.343, "standard_error": 0.078, "cells": 4}, "mean_coordination": {"mean": 6.239, "standard_error": 0.057, "cells": 6}, "mean_bond_length_angstrom": {"mean": 2.314, "standard_error": 0.007, "cells": 6}, "formation_energy_ev_per_atom": {"mean": -3.597, "standard_error": 0.004, "cells": 6}, "reuss_lower_bound_on_youngs_modulus_gpa": 70.306, "neighbours": {"Hf": {"O": {"number": 5.847, "median_distance_angstrom": 2.082}}, "La": {"O": {"number": 6.556, "median_distance_angstrom": 2.465}}, "O": {"Hf": {"number": 1.885, "median_distance_angstrom": 2.082}, "La": {"number": 0.645, "median_distance_angstrom": 2.465}, "Sr": {"number": 1.391, "median_distance_angstrom": 2.559}}, "Sr": {"O": {"number": 6.697, "median_distance_angstrom": 2.559}}}, "spectrum": {"note": "Near and below the gap it includes the defect states that so fast a quench leaves.", "photon_energy_ev": [4.3, 4.8, 5.3, 5.8, 6.3, 6.8, 7.3, 7.8, 8.3], "epsilon_2": [0.0, 0.002, 0.037, 0.238, 0.817, 2.085, 3.495, 4.266, 4.648]}, "notes_on_the_results": {"remarks": ["Cell 3 gave no elastic constants. They came out unstable, which this method's noise can cause.", "HSE06's highest filled and lowest empty levels at Γ, which may be a defect's, lie 5.08, 4.96, 5.18, 4.57 eV apart in the cells. It puts the six levels on each side of the gap 1.11 eV further apart, on average, than r²SCAN does.", "Tauc's line is fitted to the cells' mean r²SCAN spectrum of independent electrons, raised by that much, where α is 30,000 to 200,000 cm⁻¹. α first reaches 10,000 cm⁻¹ at 5.50 eV and 100,000 cm⁻¹ at 6.30 eV.", "The cells' own indices are 1.933, 1.960, 1.950, 1.970, and those cells' mean density is 7.065 g/cm³."]}, "run_times": ["melt and quench on the learned potential PET-MAD-S 1.6 (with VASP's single points, to correct its pressure), 6 runs (96 to 101 atoms): 7,410 to 14,686 s each on 4 vCPUs (AMD EPYC).", "r²SCAN+rVV10 relaxation in VASP, 6 runs (96 to 101 atoms): 709 to 7,713 s each on 16 vCPUs (AMD EPYC).", "r²SCAN response to a field in VASP, 4 runs (96 to 101 atoms): 2,326 to 5,450 s each on 16 vCPUs (AMD EPYC).", "r²SCAN+rVV10 force constants in VASP, 4 runs (96 to 101 atoms): 725 to 1,632 s each on 16 vCPUs (AMD EPYC).", "r²SCAN+rVV10 elastic constants in VASP, 5 runs (96 to 101 atoms): 1,540 to 2,509 s each on 16 vCPUs (AMD EPYC, Intel Xeon).", "HSE06 levels in VASP, 4 runs (96 to 101 atoms): 330 to 546 s each on 16 vCPUs (AMD EPYC, Intel Xeon).", "r²SCAN optical spectrum in VASP, 4 runs (96 to 101 atoms): 794 to 1,501 s each on 16 vCPUs (AMD EPYC, Intel Xeon).", "r²SCAN+rVV10 elastic constants in VASP, with no result: 2,000 s on 16 vCPUs (AMD EPYC)."]}